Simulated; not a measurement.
{"material": "Zr₃In on CdZnTe₂(110)", "family": "metallic compounds on III–V and II–VI semiconductors", "design": {"semiconductor": "CdZnTe2", "face": "(110)", "contact": "Zr3In"}, "name": "Zr₃In on CdZnTe₂(110)", "semiconductor": "CdZnTe2", "semiconductor_face": "(110)", "contact": "Zr3In", "contact_structure": "relaxed from COD 1539279", "contact_space_group": "Pm-3m", "spin": "none, so any magnetic order is left out", "terminating_element": null, "segregated_element": null, "method": "Periodic cells of alternating semiconductor and contact, each with two interfaces and its own orientation of the contact, which takes the strain. The learned potential PET-MAD chose each cell's endings and arrangement. Our DFT code then relaxed all but the semiconductor's middle in r²SCAN (PAW, 480 eV). A barrier joins r²SCAN's Fermi level to the bulk's HSE06 band edges through the electrostatic potential in that middle, with spin–orbit coupling in the valence edge. It and the interface energy are means of the cell's two interfaces. The interface energy is against the bulk semiconductor and the strained contact, whose strain energy is the learned potential's, at the chemical potentials given, which are in the middle of any range that is left free, and against the pure element for any added atoms. That with no reservoir has each cell at the potentials that favour it least, of those that the two crystals allow with the difference between the two mixed elements held as given. A relaxation has settled once its forces are under 0.12 eV/Å and the next step promises under 0.03 eV, or once they are under 0.35 eV/Å and two steps have gained under 0.03 eV.", "check_against_measurements": {"summary": "This method failed its comparison with measurements on such contacts. Against 47 published barriers of cleanly laid contacts on III–V crystals, nearly all pure metals and two on an antimony-covered face, it was 0.30 eV off (root mean square), and 0.19 eV too low on average. The difference between two contacts on one crystal was 0.22 eV off, which is worse than the 0.17 eV of predicting none, though the difference between two semiconductors under one metal did beat that. These compounds, the ordered alloys and interface energies are unchecked. So these values are this method's, and aren't known to be a real contact's.", "properties": {}}, "notes": ["every interface is clean and at 0 K; the search lets the outer 3 to 4 Å of each crystal mix, which for a reactive metal can take up most or all of the contact, as that may be only 11 Å thick", "the search is short and can miss the lowest arrangement, and the barriers have no image lowering or band bending", "the k-mesh is shifted to leave out the zone's centre, so states at a band's very edge aren't sampled; a negative barrier means that the Fermi level lies in the band, and its size is rough", "VASP supplied the band edges' small steps from the k-mesh to the true extrema, and the spin–orbit shift", "the two mixed elements' chemical potentials differ as the energies of formation of CdTe and ZnTe do, or as nearly as the contact allows", "CdZnTe₂ is an ordered crystal, which stands for the alloy with equal parts", "a parent compound's calculated gap is 0.2 to 0.4 eV too narrow, so this crystal's is probably narrower than the real alloy's", "the comparison with measurements above has no II–VI crystal; in a separate one, electron barriers on ZnS, ZnTe and CdTe were nearly 0.4 eV too low"], "caution": "Some of these results are doubtful; see the notes after them.", "electron_barrier_eV": 0.34, "hole_barrier_eV": 1.14, "hse06_band_gap_eV": 1.48, "interface_energy_J_per_m2": -0.09, "interface_energy_with_no_reservoir_J_per_m2": 0.44, "values_are": "means over the cells", "cells_without_a_result": 0, "barrier_standard_error_eV": 0.1, "barrier_standard_error_is": "from the 0.14 eV by which such a contact's cells usually scatter", "chemical_potentials_against_the_elements_eV": {"Cd": -0.56, "Zn": -0.56, "Te": -0.56, "Zr": -0.2, "In": -0.61}, "cells": [{"contact_face": "(110)", "contact_strains_percent": [1.0, 0.1], "area_angstrom2": 57.0, "formula": "Cd10In8Te28Zn12Zr28", "electron_barrier_eV": 0.32, "hole_barrier_eV": 1.16, "interface_energy_J_per_m2": -0.2, "rough_electron_barriers_at_the_semiconductors_upper_and_lower_faces_from_the_field_in_its_middle_eV": [0.45, 0.18], "k_mesh": [4, 4, 1], "largest_force_eV_per_angstrom": 0.081, "relaxation_settled": true, "thickest_mixed_layer_angstrom": 0.6, "contact_atoms": 36, "contact_atoms_over_3.6_angstrom_from_the_semiconductors": 20, "structure_from_the_learned_potential": {"lattice_angstrom": [[4.468, 6.376, 0.0], [-4.468, 6.376, 0.0], [0.015, 0.177, 42.189]], "species": ["Zr", "Zr", "Zr", "Zr", "In", "In", "Zr", "Zr", "Te", "Zr", "Zr", "Zr", "Te", "Te", "Te", "Te", "Zn", "Zn", "Cd", "Cd", "Te", "Te", "Zn", "Te", "Zn", "Te", "Te", "Cd", "Te", "Cd", "Zn", "Te", "Zn", "Te", "Te", "Cd", "Te", "Cd", "Zn", "Te", "Zn", "Te", "Te", "Cd", "Te", "Cd", "Zn", "Te", "Zn", "Te", "Te", "Cd", "Te", "Cd", "Zn", "Zn", "Te", "Te", "Zr", "Te", "Te", "Te", "Zr", "Zr", "Zr", "Zr", "Zr", "In", "In", "Zr", "Zr", "Zr", "Zr", "Zr", "In", "In", "Zr", "Zr", "Zr", "Zr", "Zr", "Zr", "In", "In", "Zr", "Zr"], "cartesian_positions_angstrom": [[-2.246, 3.455, -18.546], [-2.241, 6.594, -18.54], [2.224, 6.503, -18.5], [2.23, 3.265, -18.434], [-0.231, 1.746, -16.912], [0.215, 8.123, -16.912], [-0.096, 11.215, -16.918], [0.078, 4.831, -16.915], [-2.24, 6.123, -15.73], [2.224, 6.319, -15.229], [-2.242, 9.021, -15.15], [-2.241, 3.274, -15.074], [-0.283, 10.78, -13.944], [0.267, 4.398, -13.94], [2.23, 7.921, -12.561], [-2.234, 7.761, -12.404], [4.433, 6.41, -12.12], [0.034, 6.406, -12.117], [-2.234, 9.474, -10.14], [-2.236, 3.245, -10.108], [-0.048, 11.274, -9.974], [0.044, 4.895, -9.972], [-4.473, 6.398, -7.759], [-2.237, 7.841, -7.843], [0.001, 6.397, -7.759], [2.23, 7.87, -7.89], [0.0, 11.288, -5.585], [2.234, 3.188, -5.585], [0.0, 4.912, -5.585], [2.234, 9.564, -5.585], [-4.468, 6.376, -3.351], [-2.234, 7.841, -3.351], [0.0, 6.376, -3.351], [2.234, 7.841, -3.351], [0.0, 11.288, -1.117], [2.234, 3.188, -1.117], [0.0, 4.912, -1.117], [2.234, 9.564, -1.117], [-4.468, 6.376, 1.117], [-2.234, 7.841, 1.117], [0.0, 6.376, 1.117], [2.234, 7.841, 1.117], [0.0, 11.288, 3.351], [2.234, 3.188, 3.351], [0.0, 4.912, 3.351], [2.234, 9.564, 3.351], [-4.468, 6.376, 5.585], [-2.234, 7.841, 5.585], [0.0, 6.376, 5.585], [2.234, 7.841, 5.585], [0.004, 11.35, 7.856], [2.311, 3.171, 7.814], [0.004, 4.813, 7.754], [2.169, 9.547, 7.814], [0.009, 6.396, 9.776], [0.007, 0.054, 10.082], [-2.153, 7.915, 10.14], [2.164, 7.915, 10.139], [0.002, 8.31, 12.22], [0.007, 11.209, 12.335], [0.005, 5.401, 12.447], [-0.001, 1.963, 13.074], [2.245, 3.587, 14.066], [-2.236, 3.588, 14.07], [2.201, 6.768, 14.091], [-2.195, 6.766, 14.088], [0.001, 8.365, 15.707], [0.003, 11.545, 15.827], [0.004, 5.16, 15.844], [0.006, 1.977, 15.988], [-2.237, 3.582, 17.331], [2.245, 3.582, 17.335], [2.23, 6.75, 17.337], [-2.227, 6.745, 17.342], [0.007, 1.976, 18.996], [0.003, 8.352, 18.919], [0.012, 5.149, 18.978], [-0.003, 11.549, 18.973], [2.251, 3.566, 20.551], [-2.241, 3.592, 20.534], [-2.216, 6.752, 20.531], [2.227, 6.757, 20.523], [-0.007, 11.54, 22.131], [0.02, 5.155, 22.134], [-0.017, 1.981, 22.126], [0.029, 8.357, 22.113]]}, "structure_relaxed_in_r2scan": {"lattice_angstrom": [[4.468, 6.376, 0.0], [-4.468, 6.376, 0.0], [0.014, 0.1, 42.145]], "species": ["Zr", "Zr", "Zr", "Zr", "In", "In", "Zr", "Zr", "Te", "Zr", "Zr", "Zr", "Te", "Te", "Te", "Te", "Zn", "Zn", "Cd", "Cd", "Te", "Te", "Zn", "Te", "Zn", "Te", "Te", "Cd", "Te", "Cd", "Zn", "Te", "Zn", "Te", "Te", "Cd", "Te", "Cd", "Zn", "Te", "Zn", "Te", "Te", "Cd", "Te", "Cd", "Zn", "Te", "Zn", "Te", "Te", "Cd", "Te", "Cd", "Zn", "Zn", "Te", "Te", "Zr", "Te", "Te", "Te", "Zr", "Zr", "Zr", "Zr", "Zr", "In", "In", "Zr", "Zr", "Zr", "Zr", "Zr", "In", "In", "Zr", "Zr", "Zr", "Zr", "Zr", "Zr", "In", "In", "Zr", "Zr"], "cartesian_positions_angstrom": [[-2.235, 3.529, -18.503], [-2.24, 6.64, -18.556], [2.235, 6.563, -18.444], [2.23, 3.366, -18.432], [-0.18, 1.798, -16.873], [0.175, 8.174, -16.872], [-0.078, 11.258, -16.961], [0.073, 4.885, -16.957], [-2.238, 6.069, -15.728], [2.228, 6.304, -15.289], [-2.236, 8.941, -15.161], [-2.24, 3.246, -15.095], [-0.295, 10.765, -13.956], [0.286, 4.385, -13.955], [2.23, 7.914, -12.535], [-2.236, 7.727, -12.386], [4.404, 6.382, -12.148], [0.058, 6.38, -12.149], [-2.235, 9.47, -10.159], [-2.236, 3.228, -10.132], [-0.043, 11.265, -9.964], [0.04, 4.888, -9.964], [-4.471, 6.392, -7.777], [-2.234, 7.845, -7.835], [0.002, 6.391, -7.777], [2.233, 7.871, -7.877], [0.0, 11.288, -5.585], [2.234, 3.188, -5.585], [0.0, 4.912, -5.585], [2.234, 9.564, -5.585], [-4.468, 6.376, -3.351], [-2.234, 7.841, -3.351], [0.0, 6.376, -3.351], [2.234, 7.841, -3.351], [0.0, 11.288, -1.117], [2.234, 3.188, -1.117], [0.0, 4.912, -1.117], [2.234, 9.564, -1.117], [-4.468, 6.376, 1.117], [-2.234, 7.841, 1.117], [0.0, 6.376, 1.117], [2.234, 7.841, 1.117], [0.0, 11.288, 3.351], [2.234, 3.188, 3.351], [0.0, 4.912, 3.351], [2.234, 9.564, 3.351], [-4.468, 6.376, 5.585], [-2.234, 7.841, 5.585], [0.0, 6.376, 5.585], [2.234, 7.841, 5.585], [0.003, 11.335, 7.829], [2.316, 3.137, 7.871], [0.0, 4.768, 7.703], [2.155, 9.51, 7.876], [-0.001, 6.35, 9.74], [0.003, 0.036, 10.078], [-2.127, 7.868, 10.156], [2.128, 7.864, 10.166], [-0.008, 8.32, 12.433], [0.004, 11.264, 12.357], [-0.005, 5.4, 12.401], [0.007, 2.0, 13.044], [2.188, 3.687, 14.066], [-2.181, 3.69, 14.067], [2.189, 6.806, 14.072], [-2.176, 6.82, 14.098], [0.021, 8.405, 15.717], [0.003, 11.552, 15.812], [0.013, 5.223, 15.841], [-0.001, 2.017, 15.948], [-2.243, 3.592, 17.341], [2.26, 3.569, 17.362], [2.233, 6.776, 17.337], [-2.213, 6.778, 17.349], [0.008, 1.979, 18.973], [0.011, 8.354, 18.921], [0.02, 5.17, 18.986], [-0.005, 11.534, 18.967], [2.253, 3.545, 20.521], [-2.237, 3.596, 20.492], [-2.211, 6.759, 20.517], [2.23, 6.768, 20.498], [-0.011, 11.53, 22.098], [0.031, 5.151, 22.104], [-0.041, 1.981, 22.095], [0.059, 8.355, 22.103]]}}, {"contact_face": "(110)", "contact_strains_percent": [1.0, 0.1], "area_angstrom2": 85.5, "formula": "Cd16In12Te39Zn17Zr44", "electron_barrier_eV": 0.36, "hole_barrier_eV": 1.12, "interface_energy_J_per_m2": 0.03, "rough_electron_barriers_at_the_semiconductors_upper_and_lower_faces_from_the_field_in_its_middle_eV": [0.22, 0.5], "k_mesh": [4, 2, 1], "largest_force_eV_per_angstrom": 0.107, "relaxation_settled": true, "thickest_mixed_layer_angstrom": 1.8, "contact_atoms": 56, "contact_atoms_over_3.6_angstrom_from_the_semiconductors": 32, "structure_from_the_learned_potential": {"lattice_angstrom": [[4.468, 6.376, 0.0], [-8.936, 6.376, 0.0], [-1.437, -0.078, 41.033]], "species": ["Zr", "Zr", "Zr", "Zr", "Zr", "Zr", "Zr", "Zr", "Zr", "In", "In", "In", "Zr", "Zr", "Zr", "Zr", "Zr", "Zr", "Te", "Cd", "Te", "Te", "Zr", "Te", "Zn", "Te", "Zn", "Cd", "Te", "Te", "Te", "Cd", "Cd", "Zn", "Te", "Zn", "Te", "Zn", "Te", "Te", "Cd", "Te", "Cd", "Te", "Cd", "Zn", "Te", "Zn", "Te", "Zn", "Te", "Te", "Cd", "Te", "Cd", "Te", "Cd", "Zn", "Te", "Zn", "Te", "Zn", "Te", "Te", "Cd", "Te", "Cd", "Te", "Cd", "Zn", "Te", "Zn", "Te", "Zn", "Te", "Te", "Cd", "Te", "Cd", "Te", "Cd", "Zn", "Zn", "Zn", "Te", "Te", "Te", "Te", "Te", "Te", "Zr", "Zr", "Zr", "Zr", "Zr", "Zr", "Zr", "Te", "Zr", "In", "In", "Zr", "Zr", "In", "Zr", "Zr", "Zr", "Zr", "Zr", "Zr", "In", "In", "In", "Zr", "Zr", "Zr", "Zr", "Zr", "Zr", "Zr", "Zr", "Zr", "In", "In", "In", "Zr", "Zr", "Zr"], "cartesian_positions_angstrom": [[-1.886, 10.128, -18.257], [-0.374, 5.895, -18.272], [-3.338, 4.827, -18.281], [-4.839, 9.065, -18.229], [2.618, 6.948, -18.176], [1.108, 1.602, -18.18], [-5.598, 6.388, -16.784], [0.356, 8.581, -16.775], [1.866, 4.283, -16.76], [-2.617, 7.455, -16.708], [-1.118, 3.264, -16.691], [-4.109, 11.691, -16.476], [-3.489, 4.952, -15.135], [-0.33, 5.973, -15.12], [-1.911, 9.933, -15.05], [-4.856, 8.892, -15.018], [2.648, 7.028, -14.965], [1.028, 1.702, -14.957], [0.378, 8.575, -13.745], [-1.318, 3.575, -13.754], [-5.866, 6.212, -13.766], [2.006, 4.356, -13.748], [-4.159, 11.565, -13.187], [-3.144, 8.855, -12.629], [-0.66, 5.852, -12.355], [-0.416, 1.434, -12.276], [-5.261, 7.444, -11.346], [-6.618, 9.312, -10.226], [-4.406, 5.01, -10.133], [-4.51, 11.307, -10.094], [0.182, 4.95, -10.008], [-2.114, 3.358, -9.873], [-2.219, 9.756, -9.875], [-4.496, 6.337, -7.813], [-2.239, 7.827, -7.85], [-8.925, 6.364, -7.839], [-6.724, 7.82, -7.768], [0.0, 6.406, -7.767], [2.241, 7.845, -7.84], [-4.468, 4.912, -5.585], [-2.234, 9.564, -5.585], [-4.468, 11.288, -5.585], [2.234, 3.188, -5.585], [0.0, 4.912, -5.585], [-2.234, 3.188, -5.585], [-4.468, 6.376, -3.351], [-2.234, 7.841, -3.351], [-8.936, 6.376, -3.351], [-6.702, 7.841, -3.351], [0.0, 6.376, -3.351], [2.234, 7.841, -3.351], [-4.468, 4.912, -1.117], [-2.234, 9.564, -1.117], [-4.468, 11.288, -1.117], [2.234, 3.188, -1.117], [0.0, 4.912, -1.117], [-2.234, 3.188, -1.117], [-4.468, 6.376, 1.117], [-2.234, 7.841, 1.117], [-8.936, 6.376, 1.117], [-6.702, 7.841, 1.117], [0.0, 6.376, 1.117], [2.234, 7.841, 1.117], [-4.468, 4.912, 3.351], [-2.234, 9.564, 3.351], [-4.468, 11.288, 3.351], [2.234, 3.188, 3.351], [0.0, 4.912, 3.351], [-2.234, 3.188, 3.351], [-4.468, 6.376, 5.585], [-2.234, 7.841, 5.585], [-8.936, 6.376, 5.585], [-6.702, 7.841, 5.585], [0.0, 6.376, 5.585], [2.234, 7.841, 5.585], [-4.469, 5.136, 7.844], [-2.141, 9.631, 7.842], [-4.605, 11.085, 7.745], [2.138, 2.835, 8.082], [0.019, 4.728, 7.662], [-2.365, 3.279, 7.666], [3.859, 6.429, 9.612], [-0.646, 6.258, 9.675], [-3.135, 5.732, 10.116], [1.669, 7.802, 9.813], [-7.389, 7.578, 10.495], [-1.436, 9.669, 10.807], [-4.306, 8.243, 11.572], [-0.338, 4.26, 11.878], [-5.446, 11.545, 12.003], [-1.792, 6.991, 12.191], [-5.538, 5.828, 12.26], [1.092, 9.503, 12.116], [-0.456, 1.482, 13.064], [-6.64, 9.156, 13.068], [-3.081, 10.224, 13.286], [1.112, 6.544, 13.32], [-3.227, 5.229, 13.956], [-4.17, 7.816, 14.658], [-7.069, 6.498, 14.783], [-1.022, 8.433, 14.804], [3.354, 5.228, 15.013], [-2.516, 2.702, 15.059], [0.385, 4.072, 15.085], [-4.859, 4.826, 16.322], [-1.838, 5.784, 16.422], [-3.269, 10.129, 16.474], [-0.312, 1.468, 16.528], [-6.265, 9.016, 16.537], [1.12, 6.702, 16.59], [3.407, 5.255, 18.133], [-2.576, 3.156, 18.062], [-4.014, 7.398, 17.928], [-7.008, 6.358, 18.038], [0.399, 4.166, 18.15], [-1.042, 8.48, 17.993], [-6.255, 8.973, 19.656], [1.176, 6.869, 19.69], [-4.784, 4.768, 19.554], [-3.294, 10.042, 19.613], [-0.324, 1.537, 19.693], [-1.807, 5.824, 19.596], [0.423, 4.202, 21.228], [-1.058, 8.476, 21.161], [-7.017, 6.321, 21.18], [3.396, 5.26, 21.302], [-2.548, 3.157, 21.206], [-4.035, 7.402, 21.162]]}, "structure_relaxed_in_r2scan": {"lattice_angstrom": [[4.468, 6.376, 0.0], [-8.936, 6.376, 0.0], [-1.431, -0.065, 41.024]], "species": ["Zr", "Zr", "Zr", "Zr", "Zr", "Zr", "Zr", "Zr", "Zr", "In", "In", "In", "Zr", "Zr", "Zr", "Zr", "Zr", "Zr", "Te", "Cd", "Te", "Te", "Zr", "Te", "Zn", "Te", "Zn", "Cd", "Te", "Te", "Te", "Cd", "Cd", "Zn", "Te", "Zn", "Te", "Zn", "Te", "Te", "Cd", "Te", "Cd", "Te", "Cd", "Zn", "Te", "Zn", "Te", "Zn", "Te", "Te", "Cd", "Te", "Cd", "Te", "Cd", "Zn", "Te", "Zn", "Te", "Zn", "Te", "Te", "Cd", "Te", "Cd", "Te", "Cd", "Zn", "Te", "Zn", "Te", "Zn", "Te", "Te", "Cd", "Te", "Cd", "Te", "Cd", "Zn", "Zn", "Zn", "Te", "Te", "Te", "Te", "Te", "Te", "Zr", "Zr", "Zr", "Zr", "Zr", "Zr", "Zr", "Te", "Zr", "In", "In", "Zr", "Zr", "In", "Zr", "Zr", "Zr", "Zr", "Zr", "Zr", "In", "In", "In", "Zr", "Zr", "Zr", "Zr", "Zr", "Zr", "Zr", "Zr", "Zr", "In", "In", "In", "Zr", "Zr", "Zr"], "cartesian_positions_angstrom": [[-1.855, 10.128, -18.24], [-0.368, 5.882, -18.292], [-3.348, 4.8, -18.311], [-4.827, 9.078, -18.215], [2.602, 6.935, -18.152], [1.117, 1.606, -18.156], [-5.571, 6.39, -16.808], [0.354, 8.565, -16.764], [1.848, 4.28, -16.787], [-2.608, 7.428, -16.681], [-1.131, 3.261, -16.677], [-4.108, 11.692, -16.459], [-3.525, 4.926, -15.157], [-0.328, 5.972, -15.136], [-1.935, 9.903, -15.06], [-4.848, 8.862, -15.059], [2.658, 7.028, -14.961], [1.024, 1.711, -14.968], [0.358, 8.562, -13.692], [-1.349, 3.604, -13.71], [-5.877, 6.198, -13.78], [2.008, 4.339, -13.745], [-4.166, 11.554, -13.195], [-3.134, 8.845, -12.615], [-0.723, 5.906, -12.363], [-0.462, 1.414, -12.28], [-5.272, 7.412, -11.384], [-6.596, 9.286, -10.266], [-4.372, 5.015, -10.129], [-4.479, 11.314, -10.062], [0.21, 4.967, -10.023], [-2.069, 3.367, -9.88], [-2.187, 9.767, -9.885], [-4.503, 6.349, -7.824], [-2.231, 7.833, -7.847], [-8.919, 6.379, -7.84], [-6.72, 7.836, -7.756], [0.001, 6.399, -7.789], [2.242, 7.855, -7.834], [-4.468, 4.912, -5.585], [-2.234, 9.564, -5.585], [-4.468, 11.288, -5.585], [2.234, 3.188, -5.585], [0.0, 4.912, -5.585], [-2.234, 3.188, -5.585], [-4.468, 6.376, -3.351], [-2.234, 7.841, -3.351], [-8.936, 6.376, -3.351], [-6.702, 7.841, -3.351], [0.0, 6.376, -3.351], [2.234, 7.841, -3.351], [-4.468, 4.912, -1.117], [-2.234, 9.564, -1.117], [-4.468, 11.288, -1.117], [2.234, 3.188, -1.117], [0.0, 4.912, -1.117], [-2.234, 3.188, -1.117], [-4.468, 6.376, 1.117], [-2.234, 7.841, 1.117], [-8.936, 6.376, 1.117], [-6.702, 7.841, 1.117], [0.0, 6.376, 1.117], [2.234, 7.841, 1.117], [-4.468, 4.912, 3.351], [-2.234, 9.564, 3.351], [-4.468, 11.288, 3.351], [2.234, 3.188, 3.351], [0.0, 4.912, 3.351], [-2.234, 3.188, 3.351], [-4.468, 6.376, 5.585], [-2.234, 7.841, 5.585], [-8.936, 6.376, 5.585], [-6.702, 7.841, 5.585], [0.0, 6.376, 5.585], [2.234, 7.841, 5.585], [-4.469, 5.153, 7.835], [-2.145, 9.651, 7.846], [-4.615, 11.102, 7.735], [2.133, 2.861, 8.093], [-0.003, 4.726, 7.644], [-2.394, 3.282, 7.682], [3.838, 6.45, 9.63], [-0.692, 6.283, 9.653], [-3.138, 5.589, 10.193], [1.627, 7.812, 9.823], [-7.384, 7.598, 10.47], [-1.47, 9.726, 10.777], [-4.278, 8.233, 11.582], [-0.364, 4.275, 11.875], [-5.431, 11.547, 12.036], [-1.751, 6.995, 12.195], [-5.547, 5.842, 12.252], [0.963, 9.479, 12.174], [-0.406, 1.469, 13.072], [-6.661, 9.16, 13.09], [-3.046, 10.236, 13.359], [1.139, 6.536, 13.34], [-3.23, 5.257, 13.955], [-4.181, 7.857, 14.679], [-7.057, 6.496, 14.798], [-0.998, 8.425, 14.797], [3.362, 5.239, 15.057], [-2.475, 2.708, 15.065], [0.385, 4.103, 15.07], [-4.817, 4.826, 16.344], [-1.846, 5.78, 16.419], [-3.261, 10.136, 16.524], [-0.296, 1.493, 16.504], [-6.272, 9.025, 16.552], [1.109, 6.718, 16.627], [3.411, 5.272, 18.129], [-2.568, 3.146, 18.059], [-4.012, 7.412, 17.943], [-6.996, 6.372, 18.059], [0.395, 4.182, 18.166], [-1.038, 8.486, 18.024], [-6.261, 8.985, 19.654], [1.183, 6.871, 19.702], [-4.802, 4.762, 19.556], [-3.296, 10.053, 19.628], [-0.312, 1.545, 19.678], [-1.798, 5.823, 19.583], [0.435, 4.207, 21.224], [-1.059, 8.47, 21.17], [-7.022, 6.339, 21.174], [3.403, 5.272, 21.279], [-2.531, 3.152, 21.19], [-4.042, 7.408, 21.161]]}}], "notes_on_the_results": {"notes": ["in cells 1 and 2 the two interfaces together are rich in the semiconductor's anions, as the search could choose among a face's endings and add atoms; a real contact with fewer to draw on could have another barrier", "in 1 of its 2 cells the two crystals have mixed, so the interface isn't abrupt: the barrier there is that of the mixed layer found, and not of the contact's own crystal and face, and the interface energy includes the heat of that reaction, as far as this thin cell and short search let it go", "the search could add or remove atoms at the chemical potentials given, as if from a reservoir, and the interface energy includes what that gained; had the two crystals been their only source, with pure elements left over or the alloy's proportions shifted, the same cells would give 0.44 J/m², or less if those elements reacted in turn"]}, "run_times": ["structure search with the learned potential PET-MAD, 3 runs (86 to 130 atoms): 353 to 681 s each on 16 vCPUs (AMD EPYC, Intel Xeon).", "r²SCAN relaxation in our DFT code, 2 runs (86 to 128 atoms): 127 to 243 s each on 16 vCPUs (AMD EPYC, Intel Xeon).", "r²SCAN single point in our DFT code (86 atoms): 463 s on 16 vCPUs (AMD EPYC).", "r²SCAN single point in our DFT code (128 atoms): 175 s on 16 vCPUs (Intel Xeon)."]}